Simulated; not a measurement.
{"formula": "C8H24F6N2Tc", "space_group": "R-3", "property": "magnetic ground state among collinear orders", "method": {"name": "r²SCAN+rVV10", "program": "dft", "known_error": "On insulators without a U in our tests, it told rightly whether a magnet has a net moment or is an antiferromagnet in 124 of 135, missed measured ordered moments by 0.4 μB on average, and gave an order to 9 of 22 that really have none. Its competing phases and elements may have used any of our builds. Put on one zero, their energies agreed within 0.13 meV per atom in nine of ten, but about one magnetic run in fifty ended in another state."}, "notes": ["The moments are spins alone, and a site's is that within a sphere whose radius is about 0.4 of its atom's shortest bond.", "Without a U, the gap in r²SCAN+rVV10 of a compound with moments on an open d shell can be several times too narrow."], "caution": "Some of these results are doubtful; see the notes after them.", "values": {"magnetic_order": "ferromagnetic", "kind_of_order_is_decided_in_this_method": false, "net_moment_μB_per_formula_unit": 3.0, "magnetisation_T": 0.1, "site_moments_μB": {"Tc": 1.73, "F": 0.07}}, "structure": {"cell": {"a": 7.745, "c": 20.148}, "sites": [["N", "6c", 0, 0, 0.244], ["H", "18f", 0.0553, 0.2949, 0.7618], ["H", "18f", 0.0491, 0.8978, 0.6649], ["H", "18f", 0.026, 0.4643, 0.9047], ["H", "18f", 0.0531, 0.8535, 0.1653], ["Tc", "3a", 0, 0, 0], ["C", "6c", 0, 0, 0.3182], ["C", "18f", 0.0541, 0.8512, 0.2193], ["F", "18f", 0.0575, 0.8301, 0.0557]], "relaxed_in": "r²SCAN+rVV10", "starting_structure": "a measured one from the Crystallography Open Database"}, "ground_state": {"method": "r²SCAN+rVV10", "program": "dft", "energy_above_hull_meV_per_atom": 89}, "notes_on_the_results": {"notes": ["Its volume ends 6% smaller than in the measured structure from which it began. The calculation leaves out thermal and zero-point expansion.", "The magnetic order is undecided, since the lowest states are too close to rank with confidence. One of them has opposed spins and no net moment, and the values are for another. The spins lie 7.7 Å or more apart and hardly couple, so they would be paramagnetic at all but the lowest temperatures.", "This is the lowest state found from five collinear starts. With the full k-points, and relaxed only where that promised a gain, the best other state, in which the share of Tc–Tc pairs that are opposed is 2/3 at 7.74 Å and 1/3 at 8.07 Å, lies within 0.1 meV per Tc of it.", "Other spin states of Tc were relaxed from the one that is given, of a net 3 μB per Tc, with any net moment held. They kept its symmetry, so another distortion could lower them. The state of 1 μB lies 846 meV per Tc higher. Holding a net 5 μB per Tc in place of 3 costs 7.3 eV with no atom moved, so that wasn't relaxed."]}}